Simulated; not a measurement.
{"formula": "BaZnV2O7", "space_group": "P2_1/c", "property": "Seebeck coefficient against doping and temperature", "of": {"carriers": "holes"}, "method": {"name": "Boltzmann equation at a constant relaxation time, on r²SCAN's bands with spin–orbit coupling", "program": "The DFT code and BoltzTraP2 26.3.1", "known_error": "In our only tests with gaps over 1 eV in r²SCAN, on three oxides and TiCoSb, whose gaps reach 2.2 eV, it fell short of all 14 measured coefficients, typically by a third. Our checks add no k-points between the lines that a note describes, so a value can occasionally be off by several times what they show, above all where many bands cross near an edge, as in a supercell."}, "notes": ["Each mass is that of one parabolic band with as many holes and the same conductivity or Seebeck coefficient.", "While one sign of carrier conducts, the coefficient depends on how the relaxation time changes with energy, and not on its length. The second set of values has scattering in proportion to the density of states, which in doped crystals missed measurements by more, nearly always falling short, and sometimes had the wrong sign.", "Doping only moves the Fermi level in the static crystal's bands, which is crude at 10²¹ per cm³. Phonon drag and polarons are left out, and whether the crystal can be so doped or so heated isn't calculated.", "The remaining notes are on the crystal's structure and ground state.", "In our tests on thirteen oxides of pentavalent V, the gap in r²SCAN was from 13% narrower than the measured one to 30% wider, and more often wider."], "caution": "Some of these results are doubtful; see the notes after them.", "structure": {"cell": {"a": 5.561, "b": 15.182, "c": 8.762, "beta": 122.33}, "sites": [["Ba", "4e", 0.069, 0.2161, 0.353], ["Zn", "4e", 0.0728, 0.5494, 0.867], ["V", "4e", 0.4161, 0.0631, 0.2134], ["V", "4e", 0.4165, 0.6323, 0.6668], ["O", "4e", 0.2185, 0.1421, 0.7099], ["O", "4e", 0.2222, 0.5534, 0.1311], ["O", "4e", 0.2397, 0.053, 0.3216], ["O", "4e", 0.2694, 0.7156, 0.5234], ["O", "4e", 0.2976, 0.6369, 0.808], ["O", "4e", 0.312, 0.5268, 0.5581], ["O", "4e", 0.3495, 0.1616, 0.1201]], "relaxed_in": "r²SCAN", "starting_structure": "a calculated one from the Materials Project"}, "values": {"net_doping_per_cm3": [1e+18, 1e+19, 1e+20, 1e+21], "seebeck_coefficient_microvolt_per_K": {"300 K": [697, 499, 301, 104], "600 K": [753, 555, 356, 159], "900 K": [793, 595, 397, 200]}, "seebeck_coefficient_with_scattering_by_density_of_states_microvolt_per_K": {"300 K": [672, 474, 279, 98], "600 K": [730, 532, 334, 132], "900 K": [764, 566, 367, 167]}, "seebeck_coefficient_by_axis_microvolt_per_K": {"best conducting": {"300 K": [705, 507, 309, 107], "600 K": [749, 550, 352, 150], "900 K": [781, 583, 384, 185]}, "second": {"300 K": [654, 456, 257, 70], "600 K": [763, 565, 368, 195], "900 K": [null, null, null, null]}, "third": {"300 K": [null, null, null, null], "600 K": [null, null, null, null], "900 K": [null, null, null, null]}}, "conductivity_over_relaxation_time_1e18_per_ohm_m_s": {"300 K": [0.0055, 0.055, 0.54, 4.6], "600 K": [0.0037, 0.037, 0.36, 3.1], "900 K": [0.0025, 0.025, 0.25, 2.2]}, "conductivity_over_relaxation_time_by_axis_1e18_per_ohm_m_s": {"best conducting": {"300 K": [0.014, 0.14, 1.4, 12], "600 K": [0.0095, 0.095, 0.94, 8.1], "900 K": [0.0063, 0.063, 0.63, 5.5]}, "second": {"300 K": [0.0015, 0.015, 0.14, 0.85], "600 K": [0.00086, 0.0086, 0.084, 0.7], "900 K": [null, null, null, null]}, "third": {"300 K": [null, null, null, null], "600 K": [null, null, null, null], "900 K": [null, null, null, null]}}, "fermi_level_below_the_valence_band_top_eV": {"300 K": [-0.15, -0.09, -0.03, 0.05], "600 K": [-0.36, -0.24, -0.12, 0.01], "900 K": [-0.59, -0.41, -0.23, -0.04]}, "conductivity_mass_in_electron_masses": {"300 K": [5.2, 5.2, 5.2, 6.1], "600 K": [7.6, 7.7, 7.8, 9.0], "900 K": [11, 11, 11, 13]}, "seebeck_mass_in_electron_masses": {"300 K": [4.8, 4.8, 4.8, 3.8], "600 K": [3.7, 3.7, 3.7, 3.3], "900 K": [3.4, 3.4, 3.4, 3.2]}, "highest_power_factor_over_relaxation_time_1e10_W_per_m_K2_s": {"300 K": 6.9, "600 K": 8.2, "900 K": 9.0}, "doping_at_that_power_factor_per_cm3": {"300 K": 4e+20, "600 K": 7e+20, "900 K": 1e+21}, "seebeck_coefficient_at_that_power_factor_microvolt_per_K": {"300 K": 184, "600 K": 191, "900 K": 200}, "gap_of_these_bands_eV": 3.52}, "ground_state": {"method": "r²SCAN", "program": "dft", "energy_above_hull_meV_per_atom": 0, "magnetic_order": "none"}, "notes_on_the_results": {"notes": ["The holes are so heavy that they may hop rather than move in bands, which the calculation assumes.", "The bands have a gap of 3.52 eV, against a gap of 3.52 eV without spin–orbit coupling.", "The sums count the calculated bands' states within 1.2 eV of the band edges, with BoltzTraP2's limit on the Fermi function's argument (fd._FD_XMAX) set to 60. For the second set, our script finds the mean squared velocity at each energy in bins of 0.005 meV, on up to eight randomly shifted k-meshes.", "BoltzTraP2 interpolated the bands from 198 k-points that symmetry leaves distinct, and misses further points near the edges by about 1 meV. The crystal's lattice planes lie up to 15.2 Å apart, so each k-point near a band edge was put on a line of 16 across the zone, at right angles to those planes. As a check, the sums were repeated with lines of half as many, and with a Fourier series that is smoother from one line to the next, each time with other random shifts. That changes the given tables of Seebeck coefficients and conductivities by 3% or less, with a coefficient's size taken as at least 86 μV/K and at most 500. Any that it changes by over 5%, or doesn't give, is null, as is an axis's coefficient wherever its conductivity is. So is any mass or power factor that rests on one, or itself changes by over 10%, or whose best doping isn't settled.", "The values without an axis are for grains of all orientations side by side. In so low a symmetry the axes are the conductivity's principal ones, which are found anew at each doping and temperature. It can conduct under 5% as well along the third as it does at best, so the coefficient there is of little use.", "The highest power factor is sought among the dopings of 10¹⁷ to 10²¹ per cm³ that give the coefficient the carriers' own sign, and leave the Fermi level within 0.5 eV of the gap. At 900 K it is still rising at one of those limits.", "The remaining notes are on the crystal's structure and ground state.", "Learned potentials relaxed some other structures of this formula and put them higher, and DFT didn't calculate them, so one may still be lower."]}, "run_times": {"this_property": ["r²SCAN+SOC single point with band energies, 2 runs (44 atoms, 18 k-points): 73 s (bands at 33 k-points) and 80 s (bands at 29 k-points) on 16 vCPUs (Intel Xeon).", "r²SCAN+SOC single point with band energies, 2 runs (44 atoms, 18 k-points, bands at 85 k-points): 5.3 to 8.3 min each on 16 vCPUs (Intel Xeon).", "BoltzTraP2, band interpolation and Boltzmann transport, 3 runs (44 atoms, 45 bands): from 33 s (110 irreducible k-points) to 51 s (198 irreducible k-points) on 4 vCPUs (AMD EPYC), summing to 2.1 min.", "Together these used 4.4 vCPU-hours."]}}